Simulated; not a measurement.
{"formula": "Rb2PbF4", "space_group": "Pbam", "property": "band gap", "method": {"name": "HSE06, without phonons or spin–orbit coupling, but for the values that name the coupling", "program": "dft", "known_error": "In our tests on ten halides of Tl or Pb, HSE06 without spin–orbit coupling missed the measured gap by 0.3 eV on average, either way."}, "notes": ["HSE06's band edges were sought on its k-mesh, at points where the ground state's bands lie at or near their edges, and where its own levels pointed to a narrower gap. So a place that symmetry doesn't fix is usually taken from those bands, and is only rough.", "The change that spin–orbit coupling makes to the gap is from HSE06 made self-consistent with it.", "In our tests on five halides of Tl or Pb, HSE06's gap with the coupling was 0.4 to 1.0 eV narrower than the measured one.", "Coordinates of k are in the reciprocal axes of the conventional cell."], "structure": {"cell": {"a": 6.813, "b": 11.238, "c": 3.921}, "sites": [["Rb", "4g", 0.064, 0.3189, 0], ["Pb", "2b", 0, 0, 0.5], ["F", "4g", 0.2162, 0.046, 0], ["F", "4h", 0.1456, 0.8044, 0.5]], "relaxed_in": "r²SCAN", "starting_structure": "a calculated one from the Alexandria database"}, "values": {"band_gap_eV": 4.97, "gap_type": "indirect", "valence_top_at": "near k = (0.2, 0, 0.5)", "conduction_bottom_at": "zone-boundary point k = (0.5, 0.5, 0)", "least_direct_gap_eV": 5.67, "least_direct_gap_at": "zone-boundary point k = (0.5, 0.5, 0)", "band_gap_with_spin_orbit_eV": 4.68, "least_direct_gap_with_spin_orbit_eV": 5.38}, "ground_state": {"method": "r²SCAN", "program": "dft", "energy_above_hull_meV_per_atom": 20, "band_gap_eV": 4.09, "band_gap_with_spin_orbit_eV": 3.8, "magnetic_order": "none"}, "run_times": {"this_property": ["HSE06 single point with band energies, 2 runs (14 atoms): 9 s (18 k-points, bands at 2 k-points) and 16 s (30 k-points, bands at 7 k-points) on 16 vCPUs (AMD EPYC).", "HSE06+SOC single point with band energies (14 atoms, 18 k-points, bands at 2 k-points): 59 s on 16 vCPUs (AMD EPYC).", "Together these used 22 vCPU-minutes."]}}